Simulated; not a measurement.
{"formula": "CrB6H16", "space_group": "P-1", "property": "band gap and magnetic moments under pressure", "method": {"name": "r²SCAN+rVV10, from cells of slightly less and more volume with the shape and atoms relaxed, at 0 K", "program": "dft", "known_error": "In our tests of r²SCAN on nine mostly stiff crystals without moments, the gap's dE/d ln V was on average 1.0 eV from the measured one and its dE/dP 7 meV per GPa, though a soft crystal's error per GPa can be many times that, and those tests say nothing of a magnet's slopes."}, "notes": ["Its molecules, chains or layers are only weakly bound to one another, so the modulus, and any slope per GPa, is rough.", "The remaining notes are on the crystal's structure and ground state.", "Without a U, the gap in r²SCAN+rVV10 of a compound with moments on an open d shell can be several times too narrow.", "r²SCAN+rVV10 can choose the wrong magnetic order, or give one to a crystal that really has none."], "caution": "Some of these results are doubtful; see the notes after them.", "structure": {"cell": {"a": 4.301, "b": 5.537, "c": 8.679, "alpha": 103.4, "beta": 93.01, "gamma": 111.3}, "sites": [["Cr", "1a", 0, 0, 0], ["B", "2i", 0.1079, 0.8234, 0.6235], ["B", "2i", 0.2733, 0.7943, 0.8112], ["B", "2i", 0.3224, 0.1126, 0.7932], ["H", "2i", 0.078, 0.7007, 0.9036], ["H", "2i", 0.124, 0.6082, 0.6859], ["H", "2i", 0.1923, 0.2513, 0.4047], ["H", "2i", 0.1507, 0.2232, 0.872], ["H", "2i", 0.2003, 0.1072, 0.6565], ["H", "2i", 0.2579, 0.7937, 0.5133], ["H", "2i", 0.3913, 0.7322, 0.1872], ["H", "2i", 0.5324, 0.7627, 0.8387]], "relaxed_in": "r²SCAN+rVV10", "starting_structure": "a measured one from the Crystallography Open Database"}, "values": {"gap_slope_with_pressure_meV_per_GPa": -78.3, "gap_slope_with_log_volume_eV": 0.87, "least_direct_gap_slope_with_log_volume_eV": 0.88, "log_moment_slope_with_log_volume": 0.03, "hydrostatic_bulk_modulus_GPa": 11.1}, "ground_state": {"method": "r²SCAN+rVV10", "program": "dft", "energy_above_hull_meV_per_atom": 37, "band_gap_eV": 1.28, "magnetic_order": "ferromagnetic", "kind_of_order_is_decided_in_this_method": false}, "notes_on_the_results": {"notes": ["With 2% less and more volume (steps of 0.02 in ln V), and the shape and atoms relaxed, in the same magnetic order, the pressure changes by +0.24 and −0.21 GPa, which is a bulk modulus of 11.1 GPa. Each 1% of volume changes a by 0.30%, b by 0.43% and c by 0.38%, and the angles too.", "The r²SCAN+rVV10 gap changes by −16 meV when squeezed and by +19 meV when stretched, so dE/d ln V is 0.87 eV and dE/dP is −78.3 meV per GPa.", "The least direct gap changes by −17 meV when squeezed and by +18 meV when stretched, so its dE/d ln V is 0.88 eV and its dE/dP is −78.6 meV per GPa.", "The integral of the spin density's size, which is 0.19 μB per atom, changes by −0.06% when squeezed and by +0.06% when stretched, so d ln m/d ln V is 0.03. The net moment doesn't change.", "A slope of under 1 eV in the volume is within the method's error, so even its sign is unsure.", "The remaining notes are on the crystal's structure and ground state.", "Its volume ends 7% smaller than in the measured structure from which it began. The calculation leaves out thermal and zero-point expansion.", "The magnetic order is undecided, since the lowest states are too close to rank with confidence."]}, "run_times": {"this_property": ["r²SCAN+rVV10 relaxation in a fixed cell, 11 runs (23 atoms, 252 k-points, spin-polarised): from 26 s (1 step) to 72 s (7 steps) on 16 vCPUs, summing to 7.2 min.", "r²SCAN+rVV10 single point with band energies, 3 runs (23 atoms, 252 k-points, spin-polarised): from 22 s (bands at 112 k-points) to 31 s (bands at 89 k-points) on 16 vCPUs (Intel Xeon), summing to 81 s.", "Together these used 2.3 vCPU-hours."]}}